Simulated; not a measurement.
{"material": "amorphous Dy₁O₁.₀₉N₀.₂₇ on GaN", "family": "amorphous insulators on GaN and silicon carbide", "design": {"channel": "GaN", "host": "Dy", "guest": null, "share": 0.2, "nitrogen": 0.2}, "what": "one periodic stack of amorphous Dy₁O₁.₀₉N₀.₂₇ and GaN(0001), with two interfaces", "formula": "Dy44Ga120H18N134O54", "method": "Quenched from the melt with the learned potential PET-MAD, and partly relaxed in r²SCAN (our DFT code) with the channel's inner planes held. The barriers use this stack's line-up, HSE06 edges for the channel, and dielectric-dependent PBE0 edges for the vibrating glass. The channel is two mirrored halves, whose backs are capped with hydrogen and face each other across a gap.", "check_against_measurements": {"summary": "Barriers for holes were compared with 18 photoemission values from three groups, mostly of simple oxides on GaN. A change of insulator within one group's values was 0.63 eV off, against 1.03 eV for predicting no change, but among the metal oxides alone it was hardly better than predicting no change. Barriers for electrons failed the same check (1.6 eV off, no better than no change), and oxynitrides, the interface's own dipole and the other properties are unchecked.", "properties": {"barrier for holes": {"bar": "missed, with an error in a change of 0.63 eV, where 0.5 was allowed and predicting no change gives 1.03", "least_change_taken_as_resolved": "0.65 eV"}}, "failed": {"barrier for electrons": "an error in a change of 1.63 eV, against a bar of 0.50 and 1.60 for predicting no change"}}, "known_limit": "Against 12 measured cases on GaN and SiC, ten of this method's conduction edges were within about 0.8 eV, as often high as low. MgO's was about 3 eV too low, and that of an oxide of Al and Ti 1.5 eV too high. So a change in the barrier for electrons between insulators was no better than predicting none. Where our DFT code holds a lanthanide's 4f shell in the core, it uses pslibrary's PAW files with an added f projector. That projector was set by agreement with VASP, so a repeat in VASP isn't wholly independent.", "caveats": ["The learned potential treated Dy as Y. DFT has Dy with its 4f shell in the core, so the edges leave out any 4f levels.", "By our own rule, a cell is partly crystallised if its cations' strongest Bragg peak is over half a perfect crystal's. Glassy ones have 0.15 to 0.4 of it, and some lie between.", "The hybrid's gaps of these glasses can miss those of real films by about 2 eV either way. Silica's is 9.9 eV against a measured 8.9 (Afanas'ev and Stesmans, 2000), and MgO's barriers on GaN are 2.3 eV for holes and 0.1 for electrons, against a measured 1.2 and 2.8 (Supardan and colleagues, 2019)."], "quench_ps": 13.8, "partly_crystallised": false, "strongest_bragg_peak_of_the_cations": 0.327, "barriers_ev": {"electrons": 1.184, "holes": -0.612}, "r2scan_gap_at_one_k_point_ev": 1.285, "largest_force_left_ev_angstrom": 0.104, "structure_from_learned_potential": {"lattice_angstrom": [[9.567, 5.524, 0.0], [-9.567, 5.524, 0.0], [0.0, 0.0, 48.387]], "sites_fractional": [["Ga", 0.0041, 0.5064, 0.5791], ["Ga", 0.1662, 0.8397, 0.5784], ["Ga", 0.0001, 0.0011, 0.5818], ["Ga", 0.1605, 0.3349, 0.582], ["Ga", 0.3334, 0.6725, 0.5704], ["Ga", 0.3334, 0.1713, 0.5825], ["Ga", 0.5039, 0.5026, 0.5832], ["Ga", 0.6618, 0.8327, 0.579], ["Ga", 0.494, 0.0034, 0.5787], ["Ga", 0.6779, 0.3372, 0.5815], ["Ga", 0.8342, 0.6682, 0.5785], ["Ga", 0.824, 0.1581, 0.5809], ["N", 0.1671, 0.6724, 0.5647], ["N", 0.3306, 0.0076, 0.5658], ["N", 0.1665, 0.1716, 0.5685], ["N", 0.3328, 0.5018, 0.5687], ["N", 0.5001, 0.8388, 0.5648], ["N", 0.5045, 0.3365, 0.5692], ["N", 0.6629, 0.6654, 0.5668], ["N", 0.8327, 0.9981, 0.567], ["N", 0.6646, 0.1669, 0.5665], ["N", 0.837, 0.5029, 0.5659], ["N", 0.9989, 0.8379, 0.5658], ["N", 0.9945, 0.3312, 0.5677], ["Ga", 0.1641, 0.6673, 0.5244], ["Ga", 0.333, 0.0017, 0.526], ["Ga", 0.1667, 0.1664, 0.5273], ["Ga", 0.3336, 0.4972, 0.526], ["Ga", 0.5027, 0.8366, 0.5245], ["Ga", 0.5009, 0.3331, 0.5277], ["Ga", 0.6659, 0.6659, 0.5265], ["Ga", 0.8343, 0.0004, 0.5266], ["Ga", 0.6672, 0.1676, 0.5264], ["Ga", 0.833, 0.4998, 0.526], ["Ga", 0.9994, 0.8345, 0.526], ["Ga", 0.9988, 0.3323, 0.5269], ["N", 0.0, 0.5, 0.513], ["N", 0.1667, 0.8333, 0.513], ["N", 0.0, 0.0, 0.513], ["N", 0.1667, 0.3333, 0.513], ["N", 0.3333, 0.6667, 0.513], ["N", 0.3333, 0.1667, 0.513], ["N", 0.5, 0.5, 0.513], ["N", 0.6667, 0.8333, 0.513], ["N", 0.5, 0.0, 0.513], ["N", 0.6667, 0.3333, 0.513], ["N", 0.8333, 0.6667, 0.513], ["N", 0.8333, 0.1667, 0.513], ["Ga", 0.0, 0.5, 0.4725], ["Ga", 0.1667, 0.8333, 0.4725], ["Ga", 0.0, 0.0, 0.4725], ["Ga", 0.1667, 0.3333, 0.4725], ["Ga", 0.3333, 0.6667, 0.4725], ["Ga", 0.3333, 0.1667, 0.4725], ["Ga", 0.5, 0.5, 0.4725], ["Ga", 0.6667, 0.8333, 0.4725], ["Ga", 0.5, 0.0, 0.4725], ["Ga", 0.6667, 0.3333, 0.4725], ["Ga", 0.8333, 0.6667, 0.4725], ["Ga", 0.8333, 0.1667, 0.4725], ["N", 0.1667, 0.6667, 0.4593], ["N", 0.3333, 1.0, 0.4593], ["N", 0.1667, 0.1667, 0.4593], ["N", 0.3333, 0.5, 0.4593], ["N", 0.5, 0.8333, 0.4593], ["N", 0.5, 0.3333, 0.4593], ["N", 0.6667, 0.6667, 0.4593], ["N", 0.8333, 1.0, 0.4593], ["N", 0.6667, 0.1667, 0.4593], ["N", 0.8333, 0.5, 0.4593], ["N", 0.0, 0.8333, 0.4593], ["N", 1.0, 0.3333, 0.4593], ["Ga", 0.1667, 0.6667, 0.4188], ["Ga", 0.3333, 1.0, 0.4188], ["Ga", 0.1667, 0.1667, 0.4188], ["Ga", 0.3333, 0.5, 0.4188], ["Ga", 0.5, 0.8333, 0.4188], ["Ga", 0.5, 0.3333, 0.4188], ["Ga", 0.6667, 0.6667, 0.4188], ["Ga", 0.8333, 1.0, 0.4188], ["Ga", 0.6667, 0.1667, 0.4188], ["Ga", 0.8333, 0.5, 0.4188], ["Ga", 0.0, 0.8333, 0.4188], ["Ga", 1.0, 0.3333, 0.4188], ["N", 0.0, 0.5, 0.4056], ["N", 0.1667, 0.8333, 0.4056], ["N", 0.0, 0.0, 0.4056], ["N", 0.1667, 0.3333, 0.4056], ["N", 0.3333, 0.6667, 0.4056], ["N", 0.3333, 0.1667, 0.4056], ["N", 0.5, 0.5, 0.4056], ["N", 0.6667, 0.8333, 0.4056], ["N", 0.5, 0.0, 0.4056], ["N", 0.6667, 0.3333, 0.4056], ["N", 0.8333, 0.6667, 0.4056], ["N", 0.8333, 0.1667, 0.4056], ["Ga", 0.0, 0.5, 0.3652], ["Ga", 0.1667, 0.8333, 0.3652], ["Ga", 0.0, 0.0, 0.3652], ["Ga", 0.1667, 0.3333, 0.3652], ["Ga", 0.3333, 0.6667, 0.3652], ["Ga", 0.3333, 0.1667, 0.3652], ["Ga", 0.5, 0.5, 0.3652], ["Ga", 0.6667, 0.8333, 0.3652], ["Ga", 0.5, 0.0, 0.3652], ["Ga", 0.6667, 0.3333, 0.3652], ["Ga", 0.8333, 0.6667, 0.3652], ["Ga", 0.8333, 0.1667, 0.3652], ["N", 0.1667, 0.6667, 0.3519], ["N", 0.3333, 1.0, 0.3519], ["N", 0.1667, 0.1667, 0.3519], ["N", 0.3333, 0.5, 0.3519], ["N", 0.5, 0.8333, 0.3519], ["N", 0.5, 0.3333, 0.3519], ["N", 0.6667, 0.6667, 0.3519], ["N", 0.8333, 1.0, 0.3519], ["N", 0.6667, 0.1667, 0.3519], ["N", 0.8333, 0.5, 0.3519], ["N", 0.0, 0.8333, 0.3519], ["N", 1.0, 0.3333, 0.3519], ["H", 0.3333, 1.0, 0.3309], ["H", 0.1667, 0.1667, 0.3309], ["H", 0.3333, 0.5, 0.3309], ["H", 0.5, 0.8333, 0.3309], ["H", 0.6667, 0.6667, 0.3309], ["H", 0.6667, 0.1667, 0.3309], ["H", 0.8333, 0.5, 0.3309], ["H", 0.0, 0.8333, 0.3309], ["H", 1.0, 0.3333, 0.3309], ["Ga", 0.0099, 0.5003, 0.0008], ["Ga", 0.1646, 0.832, 0.9964], ["Ga", 0.0037, 0.0009, 0.0064], ["Ga", 0.1666, 0.3282, 0.9976], ["Ga", 0.3548, 0.6932, 0.9973], ["Ga", 0.3455, 0.1719, 0.9974], ["Ga", 0.5192, 0.5, 0.9996], ["Ga", 0.6753, 0.8328, 0.9996], ["Ga", 0.4876, 0.9816, 0.9983], ["Ga", 0.6703, 0.3488, 0.0016], ["Ga", 0.8223, 0.6451, 0.0009], ["Ga", 0.8269, 0.1691, 0.0017], ["N", 0.1762, 0.6722, 0.012], ["N", 0.329, 0.997, 0.0117], ["N", 0.1744, 0.1663, 0.0129], ["N", 0.3423, 0.5059, 0.0073], ["N", 0.5169, 0.8388, 0.0154], ["N", 0.4992, 0.3329, 0.0155], ["N", 0.6712, 0.6699, 0.0148], ["N", 0.8371, 0.0037, 0.0131], ["N", 0.6543, 0.166, 0.0121], ["N", 0.8463, 0.4975, 0.0158], ["N", 0.9935, 0.825, 0.011], ["N", 0.0032, 0.3303, 0.0134], ["Ga", 0.1685, 0.668, 0.0528], ["Ga", 0.333, 1.0, 0.0525], ["Ga", 0.1702, 0.1689, 0.0539], ["Ga", 0.3351, 0.5018, 0.0519], ["Ga", 0.5017, 0.834, 0.0545], ["Ga", 0.4994, 0.3329, 0.0547], ["Ga", 0.6667, 0.6674, 0.0544], ["Ga", 0.8318, 0.9999, 0.0543], ["Ga", 0.6633, 0.166, 0.0531], ["Ga", 0.835, 0.4992, 0.0551], ["Ga", 0.9997, 0.8303, 0.0536], ["Ga", 0.0007, 0.3333, 0.0536], ["N", 0.0, 0.5, 0.0669], ["N", 0.1667, 0.8333, 0.0669], ["N", 0.0, 0.0, 0.0669], ["N", 0.1667, 0.3333, 0.0669], ["N", 0.3333, 0.6667, 0.0669], ["N", 0.3333, 0.1667, 0.0669], ["N", 0.5, 0.5, 0.0669], ["N", 0.6667, 0.8333, 0.0669], ["N", 0.5, 0.0, 0.0669], ["N", 0.6667, 0.3333, 0.0669], ["N", 0.8333, 0.6667, 0.0669], ["N", 0.8333, 0.1667, 0.0669], ["Ga", 0.0, 0.5, 0.1073], ["Ga", 0.1667, 0.8333, 0.1073], ["Ga", 0.0, 0.0, 0.1073], ["Ga", 0.1667, 0.3333, 0.1073], ["Ga", 0.3333, 0.6667, 0.1073], ["Ga", 0.3333, 0.1667, 0.1073], ["Ga", 0.5, 0.5, 0.1073], ["Ga", 0.6667, 0.8333, 0.1073], ["Ga", 0.5, 0.0, 0.1073], ["Ga", 0.6667, 0.3333, 0.1073], ["Ga", 0.8333, 0.6667, 0.1073], ["Ga", 0.8333, 0.1667, 0.1073], ["N", 0.1667, 0.6667, 0.1206], ["N", 0.3333, 1.0, 0.1206], ["N", 0.1667, 0.1667, 0.1206], ["N", 0.3333, 0.5, 0.1206], ["N", 0.5, 0.8333, 0.1206], ["N", 0.5, 0.3333, 0.1206], ["N", 0.6667, 0.6667, 0.1206], ["N", 0.8333, 1.0, 0.1206], ["N", 0.6667, 0.1667, 0.1206], ["N", 0.8333, 0.5, 0.1206], ["N", 0.0, 0.8333, 0.1206], ["N", 1.0, 0.3333, 0.1206], ["Ga", 0.1667, 0.6667, 0.161], ["Ga", 0.3333, 1.0, 0.161], ["Ga", 0.1667, 0.1667, 0.161], ["Ga", 0.3333, 0.5, 0.161], ["Ga", 0.5, 0.8333, 0.161], ["Ga", 0.5, 0.3333, 0.161], ["Ga", 0.6667, 0.6667, 0.161], ["Ga", 0.8333, 1.0, 0.161], ["Ga", 0.6667, 0.1667, 0.161], ["Ga", 0.8333, 0.5, 0.161], ["Ga", 0.0, 0.8333, 0.161], ["Ga", 1.0, 0.3333, 0.161], ["N", 0.0, 0.5, 0.1743], ["N", 0.1667, 0.8333, 0.1743], ["N", 0.0, 0.0, 0.1743], ["N", 0.1667, 0.3333, 0.1743], ["N", 0.3333, 0.6667, 0.1743], ["N", 0.3333, 0.1667, 0.1743], ["N", 0.5, 0.5, 0.1743], ["N", 0.6667, 0.8333, 0.1743], ["N", 0.5, 0.0, 0.1743], ["N", 0.6667, 0.3333, 0.1743], ["N", 0.8333, 0.6667, 0.1743], ["N", 0.8333, 0.1667, 0.1743], ["Ga", 0.0, 0.5, 0.2147], ["Ga", 0.1667, 0.8333, 0.2147], ["Ga", 0.0, 0.0, 0.2147], ["Ga", 0.1667, 0.3333, 0.2147], ["Ga", 0.3333, 0.6667, 0.2147], ["Ga", 0.3333, 0.1667, 0.2147], ["Ga", 0.5, 0.5, 0.2147], ["Ga", 0.6667, 0.8333, 0.2147], ["Ga", 0.5, 0.0, 0.2147], ["Ga", 0.6667, 0.3333, 0.2147], ["Ga", 0.8333, 0.6667, 0.2147], ["Ga", 0.8333, 0.1667, 0.2147], ["N", 0.1667, 0.6667, 0.2279], ["N", 0.3333, 1.0, 0.2279], ["N", 0.1667, 0.1667, 0.2279], ["N", 0.3333, 0.5, 0.2279], ["N", 0.5, 0.8333, 0.2279], ["N", 0.5, 0.3333, 0.2279], ["N", 0.6667, 0.6667, 0.2279], ["N", 0.8333, 1.0, 0.2279], ["N", 0.6667, 0.1667, 0.2279], ["N", 0.8333, 0.5, 0.2279], ["N", 0.0, 0.8333, 0.2279], ["N", 1.0, 0.3333, 0.2279], ["H", 0.3333, 1.0, 0.249], ["H", 0.1667, 0.1667, 0.249], ["H", 0.3333, 0.5, 0.249], ["H", 0.5, 0.8333, 0.249], ["H", 0.6667, 0.6667, 0.249], ["H", 0.6667, 0.1667, 0.249], ["H", 0.8333, 0.5, 0.249], ["H", 0.0, 0.8333, 0.249], ["H", 1.0, 0.3333, 0.249], ["O", 0.3652, 0.2846, 0.7368], ["Dy", 0.1962, 0.6661, 0.9411], ["O", 0.3211, 0.223, 0.8185], ["O", 0.2447, 0.1434, 0.682], ["O", 0.0733, 0.2682, 0.8132], ["Dy", 0.9757, 0.4244, 0.824], ["O", 0.8005, 0.1356, 0.6189], ["O", 0.0233, 0.5001, 0.9628], ["O", 0.4654, 0.9828, 0.6155], ["Dy", 0.7606, 0.8753, 0.8409], ["O", 0.5839, 0.3773, 0.8626], ["O", 0.5107, 0.1284, 0.6651], ["Dy", 0.4492, 0.1894, 0.7057], ["O", 0.2871, 0.5095, 0.679], ["Dy", 0.7555, 0.1895, 0.8832], ["N", 0.533, 0.0665, 0.9113], ["N", 0.4148, 0.9658, 0.7931], ["Dy", 0.9057, 0.5501, 0.8859], ["Dy", 0.7185, 0.6628, 0.9386], ["O", 0.5622, 0.9501, 0.7096], ["Dy", 0.4329, 0.7193, 0.6997], ["O", 0.9969, 0.0025, 0.6208], ["Dy", 0.1451, 0.1798, 0.7214], ["O", 0.4868, 0.4944, 0.622], ["Dy", 0.5447, 0.3369, 0.6425], ["O", 0.3136, 0.403, 0.8651], ["O", 0.1547, 0.3528, 0.6208], ["Dy", 0.606, 0.3309, 0.9352], ["O", 0.6728, 0.4843, 0.7761], ["Dy", 0.808, 0.508, 0.699], ["O", 0.8016, 0.3716, 0.9141], ["N", 0.412, 0.8409, 0.9645], ["Dy", 0.4999, 0.9831, 0.7502], ["O", 0.3713, 0.5092, 0.7781], ["Dy", 0.0722, 0.4319, 0.701], ["N", 0.5319, 0.4754, 0.9204], ["O", 0.9728, 0.9567, 0.8572], ["Dy", 0.6495, 0.9844, 0.9405], ["O", 0.9695, 0.3865, 0.8697], ["O", 0.1334, 0.6848, 0.8981], ["N", 0.995, 0.2364, 0.6765], ["Dy", 0.6068, 0.9739, 0.6444], ["O", 0.7143, 0.3494, 0.6194], ["Dy", 0.2071, 0.5296, 0.8779], ["O", 0.1172, 0.9081, 0.7958], ["Dy", 0.2285, 0.8195, 0.8182], ["O", 0.8685, 0.7141, 0.9043], ["Dy", 0.5128, 0.4924, 0.7507], ["Dy", 0.6284, 0.0761, 0.8114], ["Dy", 0.7551, 0.3359, 0.7628], ["O", 0.64, 0.6452, 0.8388], ["O", 0.1221, 0.1107, 0.7675], ["N", 0.2422, 0.1099, 0.9048], ["Dy", 0.084, 0.901, 0.8861], ["O", 0.1255, 0.2712, 0.9614], ["O", 0.9234, 0.7249, 0.7299], ["Dy", 0.0063, 0.6801, 0.6424], ["O", 0.694, 0.8235, 0.961], ["O", 0.9042, 0.5744, 0.84], ["Dy", 0.3289, 0.015, 0.9367], ["O", 0.1709, 0.8213, 0.6734], ["O", 0.9729, 0.4041, 0.7782], ["O", 0.7494, 0.9218, 0.6734], ["N", 0.649, 0.0013, 0.8529], ["O", 0.7886, 0.1631, 0.9648], ["Dy", 0.7939, 0.8075, 0.7062], ["Dy", 0.083, 0.0691, 0.8204], ["O", 0.7313, 0.3014, 0.8132], ["Dy", 0.4448, 0.8993, 0.8766], ["O", 0.2904, 0.9869, 0.7342], ["O", 0.43, 0.6951, 0.8843], ["O", 0.3322, 0.1787, 0.6217], ["Dy", 0.9485, 0.8858, 0.7672], ["O", 0.1456, 0.8285, 0.9578], ["Dy", 0.6946, 0.4841, 0.8236], ["O", 0.593, 0.3969, 0.6866], ["Dy", 0.1295, 0.1807, 0.6483], ["O", 0.1861, 0.4623, 0.9201], ["Dy", 0.3259, 0.1163, 0.7747], ["N", 0.3962, 0.2079, 0.9596], ["O", 0.5805, 0.6672, 0.7212], ["Dy", 0.5247, 0.5509, 0.8775], ["N", 0.2795, 0.947, 0.8575], ["Dy", 0.1939, 0.5355, 0.7676], ["O", 0.4305, 0.7706, 0.6568], ["O", 0.839, 0.6739, 0.6159], ["Dy", 0.3429, 0.5659, 0.6377], ["Dy", 0.968, 0.306, 0.938], ["O", 0.1196, 0.348, 0.7391], ["O", 0.6337, 0.8219, 0.6164], ["Dy", 0.1426, 0.7967, 0.7159], ["Dy", 0.9499, 0.1775, 0.7723], ["O", 0.0417, 0.5305, 0.6163], ["O", 0.9608, 0.5046, 0.6709], ["N", 0.8635, 0.965, 0.8004], ["N", 0.6883, 0.5029, 0.9726], ["Dy", 0.9261, 0.3353, 0.6388], ["O", 0.8526, 0.7126, 0.6722], ["N", 0.9061, 0.0113, 0.7305], ["O", 0.2416, 0.6693, 0.7285], ["N", 0.8403, 0.3451, 0.7195], ["Dy", 0.2899, 0.3085, 0.9299], ["Dy", 0.7992, 0.1085, 0.7061], ["Dy", 0.8057, 0.8244, 0.6382], ["O", 0.8336, 0.1112, 0.9129], ["O", 0.7207, 0.1108, 0.768], ["O", 0.1611, 0.8383, 0.6155], ["Dy", 0.3752, 0.1892, 0.8639], ["Dy", 0.293, 0.4209, 0.819], ["O", 0.5373, 0.192, 0.7486], ["Dy", 0.311, 0.9871, 0.6445], ["N", 0.2042, 0.5849, 0.8197]]}, "structure_after_r2scan": {"lattice_angstrom": [[9.567, 5.524, 0.0], [-9.567, 5.524, 0.0], [0.0, 0.0, 48.387]], "sites_fractional": [["Ga", 0.0027, 0.5047, 0.5796], ["Ga", 0.1637, 0.8373, 0.5788], ["Ga", 0.9985, 0.9995, 0.5819], ["Ga", 0.1578, 0.3323, 0.582], ["Ga", 0.3324, 0.6716, 0.5709], ["Ga", 0.3314, 0.169, 0.5826], ["Ga", 0.5014, 0.5005, 0.5835], ["Ga", 0.66, 0.8308, 0.5795], ["Ga", 0.4917, 0.001, 0.5793], ["Ga", 0.6757, 0.3358, 0.5818], ["Ga", 0.8322, 0.6668, 0.5789], ["Ga", 0.8208, 0.1555, 0.5812], ["N", 0.1656, 0.6708, 0.5649], ["N", 0.3285, 0.0053, 0.566], ["N", 0.165, 0.1697, 0.5685], ["N", 0.3307, 0.4999, 0.5686], ["N", 0.4991, 0.8376, 0.5649], ["N", 0.5025, 0.3349, 0.5691], ["N", 0.6608, 0.6637, 0.5669], ["N", 0.831, 0.9964, 0.5671], ["N", 0.662, 0.1651, 0.5666], ["N", 0.8358, 0.5017, 0.5661], ["N", 0.9971, 0.8365, 0.5659], ["N", 0.992, 0.3293, 0.5678], ["Ga", 0.164, 0.6673, 0.5248], ["Ga", 0.3329, 0.0015, 0.5263], ["Ga", 0.1665, 0.1662, 0.5275], ["Ga", 0.3334, 0.4971, 0.5263], ["Ga", 0.5027, 0.8366, 0.5249], ["Ga", 0.5007, 0.333, 0.5279], ["Ga", 0.6657, 0.6658, 0.5267], ["Ga", 0.8341, 0.0001, 0.5268], ["Ga", 0.6667, 0.1673, 0.5267], ["Ga", 0.833, 0.4998, 0.5263], ["Ga", 0.9993, 0.8344, 0.5262], ["Ga", 0.9983, 0.332, 0.5271], ["N", 0.0, 0.5, 0.513], ["N", 0.1667, 0.8333, 0.513], ["N", 0.0, 0.0, 0.513], ["N", 0.1667, 0.3333, 0.513], ["N", 0.3333, 0.6667, 0.513], ["N", 0.3333, 0.1667, 0.513], ["N", 0.5, 0.5, 0.513], ["N", 0.6667, 0.8333, 0.513], ["N", 0.5, 0.0, 0.513], ["N", 0.6667, 0.3333, 0.513], ["N", 0.8333, 0.6667, 0.513], ["N", 0.8333, 0.1667, 0.513], ["Ga", 0.0, 0.5, 0.4725], ["Ga", 0.1667, 0.8333, 0.4725], ["Ga", 0.0, 0.0, 0.4725], ["Ga", 0.1667, 0.3333, 0.4725], ["Ga", 0.3333, 0.6667, 0.4725], ["Ga", 0.3333, 0.1667, 0.4725], ["Ga", 0.5, 0.5, 0.4725], ["Ga", 0.6667, 0.8333, 0.4725], ["Ga", 0.5, 0.0, 0.4725], ["Ga", 0.6667, 0.3333, 0.4725], ["Ga", 0.8333, 0.6667, 0.4725], ["Ga", 0.8333, 0.1667, 0.4725], ["N", 0.1667, 0.6667, 0.4593], ["N", 0.3333, 1.0, 0.4593], ["N", 0.1667, 0.1667, 0.4593], ["N", 0.3333, 0.5, 0.4593], ["N", 0.5, 0.8333, 0.4593], ["N", 0.5, 0.3333, 0.4593], ["N", 0.6667, 0.6667, 0.4593], ["N", 0.8333, 1.0, 0.4593], ["N", 0.6667, 0.1667, 0.4593], ["N", 0.8333, 0.5, 0.4593], ["N", 0.0, 0.8333, 0.4593], ["N", 1.0, 0.3333, 0.4593], ["Ga", 0.1667, 0.6667, 0.4188], ["Ga", 0.3333, 1.0, 0.4188], ["Ga", 0.1667, 0.1667, 0.4188], ["Ga", 0.3333, 0.5, 0.4188], ["Ga", 0.5, 0.8333, 0.4188], ["Ga", 0.5, 0.3333, 0.4188], ["Ga", 0.6667, 0.6667, 0.4188], ["Ga", 0.8333, 1.0, 0.4188], ["Ga", 0.6667, 0.1667, 0.4188], ["Ga", 0.8333, 0.5, 0.4188], ["Ga", 0.0, 0.8333, 0.4188], ["Ga", 1.0, 0.3333, 0.4188], ["N", 0.0, 0.5, 0.4056], ["N", 0.1667, 0.8333, 0.4056], ["N", 0.0, 0.0, 0.4056], ["N", 0.1667, 0.3333, 0.4056], ["N", 0.3333, 0.6667, 0.4056], ["N", 0.3333, 0.1667, 0.4056], ["N", 0.5, 0.5, 0.4056], ["N", 0.6667, 0.8333, 0.4056], ["N", 0.5, 0.0, 0.4056], ["N", 0.6667, 0.3333, 0.4056], ["N", 0.8333, 0.6667, 0.4056], ["N", 0.8333, 0.1667, 0.4056], ["Ga", 0.0, 0.5, 0.3652], ["Ga", 0.1667, 0.8333, 0.3652], ["Ga", 0.0, 0.0, 0.3652], ["Ga", 0.1667, 0.3333, 0.3652], ["Ga", 0.3333, 0.6667, 0.3652], ["Ga", 0.3333, 0.1667, 0.3652], ["Ga", 0.5, 0.5, 0.3652], ["Ga", 0.6667, 0.8333, 0.3652], ["Ga", 0.5, 0.0, 0.3652], ["Ga", 0.6667, 0.3333, 0.3652], ["Ga", 0.8333, 0.6667, 0.3652], ["Ga", 0.8333, 0.1667, 0.3652], ["N", 0.1667, 0.6667, 0.3519], ["N", 0.3333, 1.0, 0.3519], ["N", 0.1667, 0.1667, 0.3519], ["N", 0.3333, 0.5, 0.3519], ["N", 0.5, 0.8333, 0.3519], ["N", 0.5, 0.3333, 0.3519], ["N", 0.6667, 0.6667, 0.3519], ["N", 0.8333, 1.0, 0.3519], ["N", 0.6667, 0.1667, 0.3519], ["N", 0.8333, 0.5, 0.3519], ["N", 0.0, 0.8333, 0.3519], ["N", 1.0, 0.3333, 0.3519], ["H", 0.3333, 1.0, 0.3309], ["H", 0.1667, 0.1667, 0.3309], ["H", 0.3333, 0.5, 0.3309], ["H", 0.5, 0.8333, 0.3309], ["H", 0.6667, 0.6667, 0.3309], ["H", 0.6667, 0.1667, 0.3309], ["H", 0.8333, 0.5, 0.3309], ["H", 0.0, 0.8333, 0.3309], ["H", 1.0, 0.3333, 0.3309], ["Ga", 0.0092, 0.4995, 0.0004], ["Ga", 0.1648, 0.8305, 0.9961], ["Ga", 0.0033, 0.0008, 0.0055], ["Ga", 0.1644, 0.3259, 0.9973], ["Ga", 0.354, 0.6918, 0.997], ["Ga", 0.3448, 0.1701, 0.9971], ["Ga", 0.5188, 0.4987, 0.9991], ["Ga", 0.6738, 0.8311, 0.9995], ["Ga", 0.4865, 0.9788, 0.9979], ["Ga", 0.6693, 0.3468, 0.0011], ["Ga", 0.8213, 0.6442, 0.0004], ["Ga", 0.8263, 0.1679, 0.0012], ["N", 0.1752, 0.6708, 0.0121], ["N", 0.3288, 0.9955, 0.0118], ["N", 0.1739, 0.1654, 0.0128], ["N", 0.3412, 0.504, 0.0073], ["N", 0.5162, 0.837, 0.0156], ["N", 0.4992, 0.332, 0.0153], ["N", 0.6708, 0.6684, 0.0147], ["N", 0.8365, 0.0027, 0.0129], ["N", 0.6542, 0.1647, 0.012], ["N", 0.8451, 0.4968, 0.0155], ["N", 0.9935, 0.8249, 0.0107], ["N", 0.0019, 0.3294, 0.0132], ["Ga", 0.1683, 0.6678, 0.0526], ["Ga", 0.333, 0.9998, 0.0523], ["Ga", 0.1701, 0.1687, 0.0535], ["Ga", 0.3351, 0.5017, 0.0514], ["Ga", 0.5017, 0.8339, 0.0544], ["Ga", 0.4993, 0.3329, 0.0544], ["Ga", 0.6665, 0.6672, 0.0542], ["Ga", 0.8319, 0.9999, 0.0539], ["Ga", 0.663, 0.1659, 0.0528], ["Ga", 0.835, 0.4992, 0.0547], ["Ga", 0.9996, 0.8303, 0.0532], ["Ga", 0.0006, 0.3333, 0.0533], ["N", 0.0, 0.5, 0.0669], ["N", 0.1667, 0.8333, 0.0669], ["N", 0.0, 0.0, 0.0669], ["N", 0.1667, 0.3333, 0.0669], ["N", 0.3333, 0.6667, 0.0669], ["N", 0.3333, 0.1667, 0.0669], ["N", 0.5, 0.5, 0.0669], ["N", 0.6667, 0.8333, 0.0669], ["N", 0.5, 0.0, 0.0669], ["N", 0.6667, 0.3333, 0.0669], ["N", 0.8333, 0.6667, 0.0669], ["N", 0.8333, 0.1667, 0.0669], ["Ga", 0.0, 0.5, 0.1073], ["Ga", 0.1667, 0.8333, 0.1073], ["Ga", 0.0, 0.0, 0.1073], ["Ga", 0.1667, 0.3333, 0.1073], ["Ga", 0.3333, 0.6667, 0.1073], ["Ga", 0.3333, 0.1667, 0.1073], ["Ga", 0.5, 0.5, 0.1073], ["Ga", 0.6667, 0.8333, 0.1073], ["Ga", 0.5, 0.0, 0.1073], ["Ga", 0.6667, 0.3333, 0.1073], ["Ga", 0.8333, 0.6667, 0.1073], ["Ga", 0.8333, 0.1667, 0.1073], ["N", 0.1667, 0.6667, 0.1206], ["N", 0.3333, 1.0, 0.1206], ["N", 0.1667, 0.1667, 0.1206], ["N", 0.3333, 0.5, 0.1206], ["N", 0.5, 0.8333, 0.1206], ["N", 0.5, 0.3333, 0.1206], ["N", 0.6667, 0.6667, 0.1206], ["N", 0.8333, 1.0, 0.1206], ["N", 0.6667, 0.1667, 0.1206], ["N", 0.8333, 0.5, 0.1206], ["N", 0.0, 0.8333, 0.1206], ["N", 1.0, 0.3333, 0.1206], ["Ga", 0.1667, 0.6667, 0.161], ["Ga", 0.3333, 1.0, 0.161], ["Ga", 0.1667, 0.1667, 0.161], ["Ga", 0.3333, 0.5, 0.161], ["Ga", 0.5, 0.8333, 0.161], ["Ga", 0.5, 0.3333, 0.161], ["Ga", 0.6667, 0.6667, 0.161], ["Ga", 0.8333, 1.0, 0.161], ["Ga", 0.6667, 0.1667, 0.161], ["Ga", 0.8333, 0.5, 0.161], ["Ga", 0.0, 0.8333, 0.161], ["Ga", 1.0, 0.3333, 0.161], ["N", 0.0, 0.5, 0.1743], ["N", 0.1667, 0.8333, 0.1743], ["N", 0.0, 0.0, 0.1743], ["N", 0.1667, 0.3333, 0.1743], ["N", 0.3333, 0.6667, 0.1743], ["N", 0.3333, 0.1667, 0.1743], ["N", 0.5, 0.5, 0.1743], ["N", 0.6667, 0.8333, 0.1743], ["N", 0.5, 0.0, 0.1743], ["N", 0.6667, 0.3333, 0.1743], ["N", 0.8333, 0.6667, 0.1743], ["N", 0.8333, 0.1667, 0.1743], ["Ga", 0.0, 0.5, 0.2147], ["Ga", 0.1667, 0.8333, 0.2147], ["Ga", 0.0, 0.0, 0.2147], ["Ga", 0.1667, 0.3333, 0.2147], ["Ga", 0.3333, 0.6667, 0.2147], ["Ga", 0.3333, 0.1667, 0.2147], ["Ga", 0.5, 0.5, 0.2147], ["Ga", 0.6667, 0.8333, 0.2147], ["Ga", 0.5, 0.0, 0.2147], ["Ga", 0.6667, 0.3333, 0.2147], ["Ga", 0.8333, 0.6667, 0.2147], ["Ga", 0.8333, 0.1667, 0.2147], ["N", 0.1667, 0.6667, 0.2279], ["N", 0.3333, 1.0, 0.2279], ["N", 0.1667, 0.1667, 0.2279], ["N", 0.3333, 0.5, 0.2279], ["N", 0.5, 0.8333, 0.2279], ["N", 0.5, 0.3333, 0.2279], ["N", 0.6667, 0.6667, 0.2279], ["N", 0.8333, 1.0, 0.2279], ["N", 0.6667, 0.1667, 0.2279], ["N", 0.8333, 0.5, 0.2279], ["N", 0.0, 0.8333, 0.2279], ["N", 1.0, 0.3333, 0.2279], ["H", 0.3333, 1.0, 0.249], ["H", 0.1667, 0.1667, 0.249], ["H", 0.3333, 0.5, 0.249], ["H", 0.5, 0.8333, 0.249], ["H", 0.6667, 0.6667, 0.249], ["H", 0.6667, 0.1667, 0.249], ["H", 0.8333, 0.5, 0.249], ["H", 0.0, 0.8333, 0.249], ["H", 1.0, 0.3333, 0.249], ["O", 0.3556, 0.2731, 0.7368], ["Dy", 0.1972, 0.6631, 0.9405], ["O", 0.3105, 0.2147, 0.818], ["O", 0.2405, 0.1358, 0.6817], ["O", 0.0658, 0.2604, 0.8123], ["Dy", 0.9666, 0.4149, 0.8242], ["O", 0.7929, 0.1308, 0.6189], ["O", 0.0237, 0.4987, 0.9625], ["O", 0.457, 0.9729, 0.6156], ["Dy", 0.7525, 0.8677, 0.8405], ["O", 0.5708, 0.3684, 0.8623], ["O", 0.5067, 0.1213, 0.6646], ["Dy", 0.4424, 0.1795, 0.7056], ["O", 0.2762, 0.4994, 0.6784], ["Dy", 0.7468, 0.1836, 0.8829], ["N", 0.5266, 0.057, 0.9109], ["N", 0.4064, 0.9599, 0.7935], ["Dy", 0.902, 0.544, 0.8859], ["Dy", 0.714, 0.6595, 0.9382], ["O", 0.553, 0.9403, 0.7093], ["Dy", 0.4205, 0.7098, 0.6999], ["O", 0.9946, 0.0025, 0.6208], ["Dy", 0.1374, 0.1704, 0.7216], ["O", 0.4797, 0.4871, 0.622], ["Dy", 0.5384, 0.33, 0.6428], ["O", 0.3063, 0.3946, 0.865], ["O", 0.1487, 0.3471, 0.6205], ["Dy", 0.6005, 0.3317, 0.9348], ["O", 0.6589, 0.4717, 0.7763], ["Dy", 0.8, 0.4998, 0.6995], ["O", 0.7947, 0.3655, 0.9144], ["N", 0.4099, 0.8375, 0.965], ["Dy", 0.4909, 0.9745, 0.7502], ["O", 0.3589, 0.499, 0.7774], ["Dy", 0.0599, 0.4212, 0.7011], ["N", 0.5252, 0.4741, 0.9207], ["O", 0.9654, 0.9494, 0.8567], ["Dy", 0.6479, 0.9824, 0.9398], ["O", 0.9624, 0.3779, 0.8702], ["O", 0.1271, 0.6732, 0.8984], ["N", 0.9863, 0.2282, 0.6761], ["Dy", 0.5991, 0.9688, 0.6454], ["O", 0.7095, 0.347, 0.6195], ["Dy", 0.2002, 0.5215, 0.8775], ["O", 0.1087, 0.8996, 0.7955], ["Dy", 0.2214, 0.814, 0.8182], ["O", 0.865, 0.7078, 0.9047], ["Dy", 0.5012, 0.4816, 0.7506], ["Dy", 0.6206, 0.0671, 0.8112], ["Dy", 0.7445, 0.3254, 0.7629], ["O", 0.636, 0.6384, 0.8391], ["O", 0.1114, 0.099, 0.767], ["N", 0.2359, 0.1068, 0.9047], ["Dy", 0.0776, 0.8969, 0.8856], ["O", 0.119, 0.2656, 0.9614], ["O", 0.9119, 0.7139, 0.7297], ["Dy", 0.9989, 0.6732, 0.6428], ["O", 0.6911, 0.8208, 0.9611], ["O", 0.8935, 0.5623, 0.8405], ["Dy", 0.3244, 0.0125, 0.9355], ["O", 0.1645, 0.8136, 0.6733], ["O", 0.962, 0.3925, 0.7784], ["O", 0.7422, 0.9144, 0.6738], ["N", 0.6415, 0.9943, 0.8531], ["O", 0.7861, 0.1615, 0.9645], ["Dy", 0.7809, 0.796, 0.7065], ["Dy", 0.073, 0.0599, 0.8195], ["O", 0.7208, 0.2914, 0.8135], ["Dy", 0.4379, 0.8923, 0.8761], ["O", 0.2832, 0.9758, 0.7338], ["O", 0.4223, 0.6873, 0.8839], ["O", 0.3291, 0.1739, 0.6216], ["Dy", 0.9394, 0.8772, 0.7667], ["O", 0.1469, 0.8258, 0.9577], ["Dy", 0.6851, 0.474, 0.8237], ["O", 0.5853, 0.3881, 0.6868], ["Dy", 0.1254, 0.1781, 0.6488], ["O", 0.1817, 0.4541, 0.9199], ["Dy", 0.3169, 0.1065, 0.7746], ["N", 0.3922, 0.2035, 0.9592], ["O", 0.567, 0.656, 0.721], ["Dy", 0.5165, 0.5435, 0.877], ["N", 0.2691, 0.9388, 0.8576], ["Dy", 0.1811, 0.524, 0.7671], ["O", 0.4246, 0.7632, 0.657], ["O", 0.8349, 0.6725, 0.616], ["Dy", 0.3357, 0.5594, 0.6376], ["Dy", 0.9636, 0.3045, 0.9369], ["O", 0.1083, 0.3365, 0.739], ["O", 0.6303, 0.8187, 0.6167], ["Dy", 0.132, 0.7871, 0.7158], ["Dy", 0.9396, 0.168, 0.7719], ["O", 0.0408, 0.5273, 0.6166], ["O", 0.9499, 0.4951, 0.6709], ["N", 0.8532, 0.9551, 0.8001], ["N", 0.6857, 0.5013, 0.9721], ["Dy", 0.9241, 0.3295, 0.639], ["O", 0.8474, 0.7086, 0.6721], ["N", 0.8961, 0.0017, 0.7306], ["O", 0.2281, 0.6568, 0.7278], ["N", 0.8305, 0.3351, 0.7195], ["Dy", 0.2822, 0.3032, 0.9293], ["Dy", 0.7904, 0.0972, 0.7061], ["Dy", 0.8047, 0.8254, 0.6386], ["O", 0.8283, 0.1083, 0.9126], ["O", 0.71, 0.1019, 0.7679], ["O", 0.1534, 0.8337, 0.6157], ["Dy", 0.363, 0.183, 0.8629], ["Dy", 0.2838, 0.4137, 0.8186], ["O", 0.5275, 0.182, 0.7484], ["Dy", 0.3037, 0.982, 0.6447], ["N", 0.1955, 0.5749, 0.8204]]}, "definitions": "The barrier for holes is the channel's valence edge less the insulator's, and that for electrons is the insulator's conduction edge less the channel's. By our own rule, the glass's valence edge passes over one filled level for every 20 anions, which in oxides usually puts it 0.2 to 0.7 eV under the highest, and with nitrogen can put it further. Its conduction edge passes over up to as many empty levels that are spread over fewer than ten atoms.", "run_times": ["r²SCAN and HSE06 on the channel's crystal in our DFT code (4 atoms): 11 s on 16 vCPUs (Intel Xeon).", "melt, quench and vibrations of the glass with PET-MAD, 6 runs (97 atoms): 1,680 to 1,815 s each on 4 vCPUs (AMD EPYC).", "r²SCAN relaxation of the glass in our DFT code, 6 runs (97 atoms): 115 to 648 s each on 16 vCPUs (AMD EPYC, Intel Xeon).", "levels of the glass in our DFT code, once with HSE06 and twice with dielectric-dependent PBE0, 6 runs (97 atoms): 254 to 353 s each on 16 vCPUs (AMD EPYC).", "melt and quench of the insulator on the channel with PET-MAD, 10 runs (280 atoms): 1,324 to 10,022 s each on 16 vCPUs (AMD EPYC, Intel Xeon).", "r²SCAN relaxation of the stack in our DFT code, 10 runs (370 atoms): 465 to 1,111 s each on 16 vCPUs (AMD EPYC, Intel Xeon)."]}